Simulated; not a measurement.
{"formula": "Ga4SbAs3", "space_group": "P-43m", "property": "point defect", "of": {"defect": "As on Sb's site"}, "method": {"name": "HSE06 supercell at one k-point, with the atoms relaxed from where r²SCAN+rVV10 left them after a search in PBEsol, and corrected for its size, with r²SCAN+rVV10's changes of energy in a larger supercell of 96 atoms", "program": "VASP 6.6.1, with our DFT code for the band gap and the permittivities, and pydefect 0.10.1 for the correction", "known_error": "This sort of defect wasn't checked systematically, but donors' levels deeper than 0.1 eV were 0.3 eV from measured ones on average, and anion vacancies' 0.5 eV; those tests had no larger supercell and no relaxation in the hybrid."}, "notes": ["Charges from +2 to −2 were calculated, in a supercell of 48 atoms whose images lie 10.0 Å apart. There, at one mean-value k-point, away from Γ, VASP relaxed 13 defect structures with PBEsol, and then, with r²SCAN+rVV10, the best at each charge that the defect held. A relaxation stops, often at its first step in the second functional, once it is predicted to gain under 4 meV more in the first or 8 meV in the second, and that gain is counted. One that runs out of steps may have up to 50 meV left. The size correction (after Kumagai and Oba) uses a static permittivity of 13.4, from our DFT code's perturbation theory with r²SCAN. That functional gives this crystal a direct gap of only 0.49 eV, so the permittivity is a rough one, from a coarse k-mesh that avoids the points of high symmetry.", "An electron that might trap itself beside it wasn't sought. Only the nearest neighbours are listed, so longer bonds may be left out.", "The remaining notes are on the crystal's structure and ground state.", "With spin–orbit coupling a gap in r²SCAN+rVV10 is usually too narrow, so it needn't be nearer the real one than the gap without."], "caution": "The crystal's structure or ground state is in some doubt; see the notes after the results.", "structure": {"cell": {"a": 5.764}, "sites": [["Ga", "4e", 0.2584, 0.2584, 0.2584], ["Sb", "1a", 0, 0, 0], ["As", "3c", 0, 0.5, 0.5]], "relaxed_in": "r²SCAN+rVV10", "starting_structure": "an ordered model of a disordered alloy, made by putting other elements into a structure from the Materials Project or the Crystallography Open Database and relaxing it with the learned potential PET-OMat"}, "values": {"host_band_gap_eV": 0.84, "stable_charges": [0], "transition_levels": []}, "ground_state": {"method": "r²SCAN+rVV10", "program": "our DFT code", "energy_above_hull_meV_per_atom": 29, "magnetic_order": "none"}, "notes_on_the_results": {"notes": ["VASP then relaxed the perfect cell and one of the defect's structures in HSE06, on the same lattice but without dispersion forces. The perfect cell's atoms moved by up to 0.01 Å, which gained 0.00 eV, and the defect's structures were given the same moves beforehand. The valence-band top is the perfect cell's highest level, moved by r²SCAN's step from its k-point to the true top. The gap of 0.84 eV is HSE06's by our DFT code on r²SCAN's structure, plus the 0.01 eV by which relaxing widened it at the cell's k-point. These values leave out spin–orbit coupling, which narrows the ground state's gap by 0.14 eV.", "With r²SCAN+rVV10, VASP also relaxed the states that are stable or nearly so in a larger supercell, of 96 atoms whose images lie 14.1 Å apart, and corrected them likewise. That changed their energies by +0.01 eV at 0. HSE06 wasn't run in that cell, and its energies at those charges are given the same changes.", "The defect is neutral at every Fermi level, with no level found in the gap. No positive state was found to be stable in the gap. No negative state was found to be stable in the gap.", "Counting from the valence-band top, the study from r²SCAN+rVV10's energies, in HSE06's gap of 0.83 eV on r²SCAN's structure, has no level in the gap.", "At a charge of 0, it has 4 Ga at 2.45 Å, where Sb had 4 Ga at 2.57 Å.", "The defect's own relaxation in HSE06 gained 0.00 eV at 0.", "The remaining notes are on the crystal's structure and ground state.", "In r²SCAN+rVV10, a gap as narrow as this crystal's is often half the real one, or less."]}, "run_times": {"this_property": ["Our DFT code, r²SCAN single point, 2 runs (8 atoms): 6 s (54 k-points) and 8 s (256 k-points) on 4 vCPUs (AMD EPYC).", "Our DFT code, r²SCAN single point with band energies, 3 runs (8 atoms): from 4 s (5×5×5 k-mesh, bands at 4 k-points) to 14 s (128 k-points, bands at 48 k-points) on 4 vCPUs (AMD EPYC), summing to 25 s.", "Our DFT code, HSE06 single point with band energies (8 atoms, 5×5×5 k-mesh, bands at 1 k-point): 26 s on 16 vCPUs (AMD EPYC).", "Our DFT code, r²SCAN DFPT permittivity and Born charges with their ground state (8 atoms, 54 k-points): 3.7 min on 4 vCPUs (Intel Xeon Platinum 8259CL).", "Our DFT code, r²SCAN DFPT Γ-point phonons with their ground state (8 atoms, 54 k-points): 6.3 min on 4 vCPUs (AMD EPYC 9R45).", "pydefect, finite-size charge corrections, 12 runs: 1 to 2 s each on 4 vCPUs (AMD EPYC), summing to 23 s.", "Its runs, timed or not, include those on the perfect crystal, and the semilocal search for the defect's structures."]}}